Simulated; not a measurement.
{"material": "amorphous SiO₂/largely crystalline HfO₂ with an oxide layer of 50% Mg and 50% Sc", "family": "dipole layers between amorphous silica and largely crystalline hafnia", "design": {"dopant": "Sc", "codopant": "Mg", "share": 50}, "added_cations_1e14_per_cm2": {"Mg": 3.63, "Sc": 3.63}, "method": "Learned potentials made this structure. NEP89 quenched the two films, and PET-MAD relaxed them, and then, with every mass set to 25 u, melted the middle of the stack at 5000 K, held it at 3200 K for 4.5 ps, cooled it to 1400 K in 9 ps and then to 100 K, and relaxed it. r²SCAN at 500 eV (PAW, Γ point, dipole correction) then relaxed it for up to 12 steps, towards 0.12 eV/Å. Atoms tagged 0 stayed where the potentials put them, and those tagged 2 moved as one body. The undoped stacks' and crystalline oxides' values were calculated beforehand in the DFT code, with the same PAW files. A threshold shift is the vacuum step of a blank, which is the same stack with a layer of HfO₂, less this stack's.", "check_against_measurements": "This method missed its check: for six elements, differences between mean shifts were 0.32 V off, where 0.25 was allowed and predicting no change gives 0.44. That supports a large change's direction, and not its size. The other quantities are unchecked. Measured with Sc alone, in other stacks: −0.05 V for a whole film of its oxide, with fixed charge taken out (Adachi et al., ECS Transactions 11(4), 157, 2007).", "limits": "There is no silicon channel, gate metal or fixed charge, and the layer was put at the interface by hand. The potentials have no explicit long-range electrostatics. PET-MAD's energies favour large dipoles more than r²SCAN's do, so it probably exaggerates differences between layers. The slab's free faces can set its gap. The melt's height is fixed by an assumed volume for each oxide, which the added thickness mostly repeats.", "note": "This is one small glass. Its step scatters from glass to glass by 0.6 to 1.2 V, depending on the layer, so only the mean of many is a prediction. A state's shares are as the DFT code divides it among the atoms, and another division would give other shares.", "zero_of_the_shifts": "The blank only adds HfO₂ to HfO₂, which should shift nothing, yet its vacuum step lies 0.26 ± 0.05 V from that of the stack with no layer, for an unknown cause. So the zero of these shifts is unsure by about that much, and those from the blank were mostly more negative than the measured ones.", "threshold_shift_of_all_cells_V": {"mean": -0.277, "standard_error": 0.072, "cells": 128, "mean_from_the_stack_with_no_layer": -0.012}, "r2SCAN": {"vacuum_step_hafnia_less_silica_eV": -2.053, "slab_gap_eV": 3.464, "highest_filled_state_shares": {"O": 0.92, "Si": 0.01, "Hf": 0.01, "Mg": 0.02, "Sc": 0.05}, "lowest_empty_state_shares": {"O": 0.4, "Si": 0.0, "Hf": 0.6, "Mg": 0.0, "Sc": 0.0}, "threshold_shift_V": 0.468, "largest_force_left_eV_per_angstrom": 0.097, "dopants": {"Mg": {"effective_coordination_number": 4.11, "oxygen_bond_angstrom": 2.002, "share_of_its_oxygens_on_Si": 0.53, "share_of_its_oxygens_on_Hf": 0.47}, "Sc": {"effective_coordination_number": 4.25, "oxygen_bond_angstrom": 2.039, "share_of_its_oxygens_on_Si": 0.58, "share_of_its_oxygens_on_Hf": 0.37}}, "Si_O_Si_bridges": 42, "oxygens_on_one_Si": 13, "O_O_bonds": 0}, "structure_from_the_learned_potentials": {"cell_angstrom": [10.5, 10.5, 28.0], "elements": "O O Si O O O O Si O O O Si O O O Si O Si Si O O O O O O O Si O Si Si O O O Si O O Si O Si O Si O O O O Si O O Si O Si O O O O Si O O Si O O Si Si O O Si Si O Si Si O O O Hf O Hf O Hf Hf Hf Hf Hf O O O O O Hf O O O O O O O Hf O Hf O Hf O Hf O O Hf O Hf O Hf O O O Hf O O O O Hf O O O O O Hf O Hf Hf O O O Hf O Hf O O O O Hf O Hf O O O O Mg Mg Sc Sc O O O O O O O O Mg Sc Mg Sc O O", "tags": "011101100111100111110100110110010101000001100110000011000111101100001101111222121222221211121211222122211122121111222122121211211211111122222121111111111111111111", "positions_angstrom": [[8.967, 6.445, 8.145], [0.308, 10.276, 15.625], [2.354, 2.801, 11.433], [5.21, 6.667, 9.712], [9.405, 0.626, 8.031], [10.485, 5.437, 12.524], [9.168, 4.923, 10.24], [9.169, 3.607, 6.276], [5.308, 5.463, 5.317], [8.118, 1.395, 12.346], [7.372, 9.411, 12.193], [7.494, 7.84, 11.862], [3.376, 7.36, 11.332], [7.286, 8.563, 7.909], [1.901, 3.538, 7.558], [10.369, 1.474, 12.06], [7.751, 0.172, 9.943], [2.04, 4.376, 8.914], [9.287, 10.438, 9.484], [2.833, 9.537, 9.785], [4.008, 9.13, 7.398], [3.605, 4.748, 9.1], [6.119, 5.39, 7.75], [0.86, 5.498, 8.818], [3.631, 9.666, 12.43], [10.021, 3.005, 11.79], [3.455, 10.267, 8.393], [7.91, 4.341, 12.408], [2.76, 8.89, 11.32], [6.698, 5.622, 6.198], [3.082, 10.198, 5.236], [10.129, 0.464, 10.775], [2.336, 0.606, 7.569], [7.265, 0.333, 11.483], [7.866, 4.524, 5.851], [1.521, 1.541, 11.973], [9.377, 0.523, 6.404], [7.292, 7.122, 5.842], [1.704, 3.716, 5.955], [3.676, 7.601, 5.102], [1.979, 0.696, 5.975], [1.354, 8.6, 12.151], [6.004, 7.233, 12.174], [3.804, 6.419, 7.282], [4.608, 0.813, 8.916], [4.207, 4.065, 13.318], [5.701, 0.748, 11.356], [8.884, 2.026, 5.952], [8.414, 7.812, 8.819], [9.402, 3.874, 7.861], [4.685, 5.792, 8.473], [0.396, 0.261, 5.827], [1.638, 3.474, 10.17], [5.482, 3.052, 12.855], [2.661, 4.949, 5.393], [9.754, 5.168, 8.766], [0.123, 4.007, 5.594], [3.728, 2.088, 10.997], [1.107, 0.962, 14.85], [4.728, 5.051, 11.719], [7.796, 7.498, 10.297], [7.172, 8.71, 6.275], [9.424, 4.494, 11.798], [6.028, 2.909, 9.8], [8.358, 9.813, 5.906], [4.127, 9.036, 5.781], [3.829, 6.07, 5.699], [2.122, 2.226, 5.399], [4.78, 6.598, 11.291], [5.075, 1.716, 10.157], [5.762, 9.239, 5.609], [9.613, 8.868, 9.16], [1.209, 2.257, 15.835], [7.511, 2.802, 16.895], [0.514, 1.803, 18.891], [3.828, 9.406, 21.363], [0.327, 5.524, 22.843], [2.075, 1.569, 22.466], [2.267, 5.586, 18.731], [7.324, 4.162, 21.373], [5.527, 5.4, 18.823], [2.077, 6.821, 22.471], [9.066, 5.572, 20.891], [7.328, 7.969, 22.898], [9.064, 0.321, 20.88], [0.326, 7.967, 22.894], [7.08, 6.742, 18.666], [0.326, 4.158, 21.368], [7.498, 9.534, 19.239], [1.752, 7.228, 17.673], [5.578, 2.206, 17.131], [5.579, 8.291, 21.082], [4.528, 5.467, 14.13], [2.075, 5.571, 20.888], [2.045, 9.688, 17.255], [0.352, 8.506, 16.731], [7.324, 2.716, 22.895], [7.326, 9.407, 21.363], [9.073, 3.045, 21.079], [7.448, 8.361, 17.575], [9.075, 8.291, 21.079], [0.325, 9.406, 21.364], [7.32, 0.274, 22.837], [0.328, 4.734, 19.144], [6.01, 5.741, 15.316], [6.669, 7.603, 15.805], [9.072, 1.571, 22.465], [5.574, 3.045, 21.082], [2.011, 0.41, 18.839], [5.577, 5.573, 20.889], [3.798, 9.702, 19.226], [5.171, 4.917, 16.895], [0.341, 3.163, 17.436], [5.611, 0.264, 14.235], [3.828, 0.272, 22.836], [2.078, 3.042, 21.076], [0.326, 2.715, 22.888], [9.092, 0.444, 18.735], [5.573, 0.322, 20.878], [3.826, 7.966, 22.893], [7.288, 4.304, 19.177], [2.076, 8.292, 21.079], [9.351, 7.236, 17.605], [5.578, 6.82, 22.476], [5.592, 9.564, 17.301], [3.577, 8.419, 17.481], [5.574, 1.567, 22.466], [2.121, 4.237, 17.276], [3.85, 4.329, 19.293], [0.318, 0.274, 22.836], [5.422, 0.701, 18.56], [0.232, 9.673, 19.185], [8.908, 5.598, 18.728], [8.868, 9.67, 16.992], [9.31, 1.743, 17.106], [7.329, 1.52, 18.68], [7.323, 5.525, 22.853], [9.075, 6.822, 22.475], [3.823, 2.714, 22.895], [3.826, 4.158, 21.37], [2.073, 0.319, 20.883], [7.631, 1.699, 15.28], [3.826, 5.524, 22.845], [4.072, 6.827, 18.637], [6.359, 4.099, 11.213], [5.517, 9.195, 15.222], [0.064, 7.289, 13.063], [7.283, 2.752, 13.65], [10.341, 1.141, 13.715], [8.621, 7.37, 12.884], [2.526, 0.426, 14.392], [3.503, 1.575, 18.204], [9.116, 4.271, 17.237], [7.206, 4.209, 15.255], [0.765, 7.797, 14.938], [2.73, 3.821, 12.623], [9.042, 0.484, 15.44], [4.273, 0.975, 13.218], [2.515, 8.938, 14.084], [3.784, 3.062, 16.604], [3.819, 8.286, 15.529], [3.927, 3.047, 14.69]]}, "structure_after_r2SCAN": {"cell_angstrom": [10.5, 10.5, 28.0], "elements": "O O Si O O O O Si O O O Si O O O Si O Si Si O O O O O O O Si O Si Si O O O Si O O Si O Si O Si O O O O Si O O Si O Si O O O O Si O O Si O O Si Si O O Si Si O Si Si O O O Hf O Hf O Hf Hf Hf Hf Hf O O O O O Hf O O O O O O O Hf O Hf O Hf O Hf O O Hf O Hf O Hf O O O Hf O O O O Hf O O O O O Hf O Hf Hf O O O Hf O Hf O O O O Hf O Hf O O O O Mg Mg Sc Sc O O O O O O O O Mg Sc Mg Sc O O", "tags": "011101100111100111110100110110010101000001100110000011000111101100001101111222121222221211121211222122211122121111222122121211211211111122222121111111111111111111", "positions_angstrom": [[8.967, 6.445, 8.145], [0.365, 10.387, 15.592], [2.377, 2.815, 11.358], [5.206, 6.732, 9.669], [9.405, 0.626, 8.031], [10.506, 5.401, 12.524], [9.161, 4.943, 10.242], [9.169, 3.607, 6.276], [5.308, 5.463, 5.317], [8.133, 1.37, 12.346], [7.344, 9.398, 12.225], [7.497, 7.839, 11.854], [3.383, 7.346, 11.327], [7.286, 8.563, 7.909], [1.901, 3.538, 7.558], [10.424, 1.48, 11.999], [7.783, 0.126, 9.964], [2.039, 4.382, 8.897], [9.309, 10.423, 9.472], [2.824, 9.521, 9.752], [4.008, 9.13, 7.398], [3.597, 4.765, 9.114], [6.119, 5.39, 7.75], [0.86, 5.498, 8.818], [3.655, 9.665, 12.364], [10.032, 2.988, 11.703], [3.455, 10.267, 8.393], [7.931, 4.306, 12.396], [2.77, 8.877, 11.273], [6.698, 5.622, 6.198], [3.082, 10.198, 5.236], [10.18, 0.454, 10.742], [2.336, 0.606, 7.569], [7.273, 0.317, 11.489], [7.866, 4.524, 5.851], [1.575, 1.556, 11.94], [9.377, 0.523, 6.404], [7.292, 7.122, 5.842], [1.704, 3.716, 5.955], [3.676, 7.601, 5.102], [1.979, 0.696, 5.975], [1.354, 8.601, 12.078], [6.012, 7.22, 12.188], [3.804, 6.419, 7.282], [4.608, 0.813, 8.916], [4.22, 4.111, 13.162], [5.722, 0.751, 11.311], [8.884, 2.026, 5.952], [8.414, 7.812, 8.819], [9.402, 3.874, 7.861], [4.685, 5.792, 8.473], [0.396, 0.261, 5.827], [1.619, 3.422, 10.099], [5.478, 3.082, 12.716], [2.661, 4.949, 5.393], [9.754, 5.168, 8.766], [0.123, 4.007, 5.594], [3.761, 2.109, 10.951], [1.184, 1.017, 14.768], [4.784, 5.056, 11.6], [7.783, 7.508, 10.293], [7.172, 8.71, 6.275], [9.436, 4.474, 11.785], [6.082, 2.898, 9.74], [8.358, 9.813, 5.906], [4.127, 9.036, 5.781], [3.829, 6.07, 5.699], [2.122, 2.226, 5.399], [4.801, 6.617, 11.246], [5.114, 1.728, 10.118], [5.762, 9.239, 5.609], [9.628, 8.851, 9.156], [1.327, 2.33, 15.715], [7.59, 2.941, 16.789], [0.609, 1.891, 18.707], [3.898, 9.493, 21.131], [0.397, 5.612, 22.611], [2.146, 1.657, 22.235], [2.342, 5.692, 18.522], [7.394, 4.249, 21.141], [5.585, 5.476, 18.575], [2.147, 6.909, 22.239], [9.137, 5.659, 20.66], [7.399, 8.057, 22.666], [9.134, 0.408, 20.648], [0.396, 8.055, 22.662], [7.137, 6.809, 18.421], [0.396, 4.246, 21.137], [7.554, 9.602, 19.034], [1.839, 7.336, 17.51], [5.634, 2.448, 17.067], [5.649, 8.379, 20.85], [4.502, 5.515, 13.973], [2.145, 5.658, 20.656], [2.178, 9.76, 17.042], [0.422, 8.604, 16.624], [7.394, 2.804, 22.664], [7.396, 9.495, 21.132], [9.143, 3.133, 20.848], [7.482, 8.451, 17.351], [9.145, 8.379, 20.847], [0.395, 9.494, 21.133], [7.391, 0.362, 22.606], [0.396, 4.809, 18.943], [6.027, 5.862, 15.076], [6.741, 7.713, 15.574], [9.142, 1.658, 22.234], [5.644, 3.132, 20.85], [2.091, 0.496, 18.603], [5.648, 5.661, 20.658], [3.882, 9.807, 19.017], [5.126, 5.13, 16.662], [0.417, 3.269, 17.264], [5.664, 0.455, 14.102], [3.898, 0.359, 22.604], [2.148, 3.129, 20.845], [0.396, 2.802, 22.657], [9.152, 0.521, 18.51], [5.643, 0.409, 20.646], [3.897, 8.054, 22.662], [7.363, 4.374, 18.925], [2.146, 8.379, 20.847], [9.407, 7.348, 17.431], [5.648, 6.908, 22.244], [5.655, 9.687, 17.084], [3.688, 8.495, 17.288], [5.644, 1.655, 22.234], [2.174, 4.37, 17.065], [3.915, 4.404, 19.067], [0.388, 0.362, 22.604], [5.482, 0.816, 18.349], [0.305, 9.735, 18.927], [8.974, 5.7, 18.499], [8.884, 9.77, 16.8], [9.394, 1.868, 16.953], [7.397, 1.585, 18.495], [7.393, 5.612, 22.622], [9.145, 6.909, 22.243], [3.893, 2.801, 22.664], [3.896, 4.246, 21.138], [2.143, 0.406, 20.652], [7.644, 1.752, 15.244], [3.896, 5.611, 22.613], [4.144, 6.927, 18.491], [6.435, 4.109, 11.121], [5.593, 9.302, 14.971], [0.103, 7.272, 13.005], [7.203, 2.709, 13.6], [10.393, 1.172, 13.654], [8.651, 7.352, 12.836], [2.576, 0.432, 14.307], [3.554, 1.667, 17.971], [9.209, 4.403, 17.005], [7.154, 4.278, 15.14], [0.824, 7.881, 14.833], [2.732, 3.899, 12.486], [9.095, 0.578, 15.264], [4.247, 1.037, 13.094], [2.548, 8.947, 13.994], [3.825, 3.2, 16.44], [3.936, 8.318, 15.347], [3.933, 3.08, 14.524]]}, "run_times": ["melt and quench of 2 cells with the learned potential PET-MAD, 64 runs (162 atoms): 2,001 to 4,975 s each on 4 vCPUs (AMD EPYC, Intel Xeon).", "r²SCAN relaxation, 128 runs (162 atoms): 108 to 693 s each on 16 vCPUs (AMD EPYC, Intel Xeon).", "HSE06 single point, 4 runs (162 atoms): 415 to 692 s each on 16 vCPUs (AMD EPYC)."]}